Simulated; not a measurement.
{"formula": "Ru2GeSi", "space_group": "P4/mmm", "property": "optical response and colour of a metal", "method": {"name": "r²SCAN", "program": "dft", "known_error": "In our tests on 21 metals, its reflectance near 633 nm missed the measured one by 4 percentage points in the median, but by 19 to 28 in copper, TiN and AuAl₂, and in an earlier test by 38 in VN."}, "notes": ["The spectrum is that of independent particles, without local fields or spin–orbit coupling. The free electrons' damping isn't calculated, but taken as 0.1 eV. The transitions between bands are smeared by 0.1 eV, and their lifetimes, which would smooth peaks and dips, are left out.", "A reflectance is a flat surface's at normal incidence, and the colour is that of its mirror reflection in daylight. They and ε are means over polarisations. The film is free-standing and has that mean ε, and the sunlight is AM1.5G. The sphere is far smaller than the wavelength, and a value for a range is a mean over photon energy. The dip is the lowest clear local minimum from 390 to 750 nm, and its place is only rough.", "The lowest plasmon is taken as the first energy at which ε₁ rises through zero with an ε₂ under 2, or under 5 if that zero is sharp. The strongest peak of energy loss can lie far higher. Over 8 eV ε₁ often grazes zero, so the plasmon can be many eV wide, and another zero could have counted. Its energy hasn't been tested against measurement."], "values": {"unscreened_plasma_energy_of_free_electrons_eV": 5.91, "least_unscreened_plasma_energy_over_polarisations_eV": 5.28, "polarisation_of_plasmon_and_onset": "across c", "lowest_plasmon_eV": 23.28, "interband_onset_eV": null, "reflectance_percent": {"450 nm": 47, "550 nm": 43, "633 nm": 44, "650 nm": 44}, "permittivity_at_633_nm": {"ε1": 5.7, "ε2": 15}, "dip_in_reflectance": {"wavelength_nm": 540, "reflectance_percent": 43}, "interband_ε2": {"0.5 eV": 28, "0.75 eV": 12, "1 eV": 8.8, "1.25 eV": 11, "1.5 eV": 15, "2 eV": 14, "3 eV": 21, "5 eV": 6.3}, "colour_CIELAB": {"L*": 72, "a*": 3, "b*": -4, "C*": 5}, "sunlight_absorbed_by_an_opaque_piece_percent": 45, "daylight_through_a_10_nm_film_percent": 29, "width_of_hyperbolic_range_eV": 0.0, "absorption_of_a_small_sphere_in_water_um2_per_um3": {"400 to 700 nm": 11, "700 to 1350 nm": 8.2}, "mean_interband_ε2_from_800_to_2500_nm": 13}, "structure": {"cell": {"a": 2.957, "c": 5.946}, "sites": [["Ru", "2g", 0, 0, 0.2589], ["Ge", "1c", 0.5, 0.5, 0], ["Si", "1d", 0.5, 0.5, 0.5]], "relaxed_in": "r²SCAN", "starting_structure": "a calculated one from the Alexandria database"}, "ground_state": {"method": "r²SCAN", "program": "dft", "energy_above_hull_meV_per_atom": 42, "magnetic_order": "none"}, "notes_on_the_results": {"notes": ["The free electrons' plasma energy is 5.91 eV (6.2 across c and 5.3 along c). The plasmon is given for light polarised across c, where the crystal conducts best. That polarisation's ε₁ first rises through zero at 1.49 eV, but with an ε₂ of 11 that is too damped to count as a plasmon. The lowest zero that is sharp, or has little loss, is the plasmon at 23.28 eV.", "Up to 8 eV, the mean ε₂ of the transitions between bands has a local peak of 23 at 2.9 eV. For light polarised across c, the ε₂ of the transitions between bands is already over 1 at 0.3 eV, the lowest energy that is looked at, so no onset is given. A clear window, in which it stays under 1 just above the plasmon, is looked for only where the plasmon lies under 5 eV.", "At 633 nm, depending on the polarisation, it reflects 43% across c and 46% along c, a contrast of 3 points.", "Between 0.5 and 5 eV, a small sphere of it in water absorbs with its most prominent peak at 4.71 eV, where its cross-section for each volume is 63 μm² per μm³ and ε is −1.0 + 7.1i for the polarisation that absorbs most. The sphere's plasmon needs ε₁ near −3.5 and a small ε₂.", "From 1.09 eV to 1.49 eV, ε₁ is negative for one polarisation and positive for another, and that is the widest of several such stretches. But to count as hyperbolic it has to be larger in size than ε₂ in both, and no such range is 0.05 eV wide. Within that stretch it comes nearest at 1.28 eV, where ε is −8.0 + 10i across c and 13 + 19i along c."]}, "run_times": {"this_property": ["r²SCAN single point with independent-particle optics (4 atoms, 1,152 k-points, 54 bands, k·p interpolation between the k-points): 51 s on 4 vCPUs (AMD EPYC)."]}}